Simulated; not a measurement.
{"material": "MoSe₂ on InSe", "family": "stacked monolayers of unlike semiconductors", "design": {"first": "InSe", "second": "MoSe2"}, "what": "The band offsets of one monolayer on another. The barrier for an electron is the second sheet's conduction edge less the first's, and for a hole the first's valence edge less the second's. Where a sheet's two faces are of different elements, the one named last faces the other sheet. A polar sheet's free structure may be given either way up. No sheet's stability was tested. Structures are Cartesian, in Å.", "method": "Each free sheet is relaxed in r²SCAN+rVV10 within its structure type, after a rough relaxation in PBEsol. Its band edges against the vacuum are HSE06's, with r²SCAN's shift by spin–orbit coupling. A slightly strained common cell, relaxed in r²SCAN+rVV10, adds the dipole that joining makes. It stands for a twisted or incommensurate stack, on which the spacing and binding depend. The sheets' mixing of states and screening of each other are left out, as are excitons, and an alloy is one ordered cell. All is in VASP, without spin polarisation.", "check_against_measurements": {"summary": "No barrier for electrons was scored against a measurement in this family. Five between dichalcogenides of Mo, W or Pt were missed by 0.07 eV on average (Baranowski 2017, Li 2021, Catanzaro 2023, Zhao 2024, Zhang 2025). The one that was found for another sheet, from MoS₂ into BN, is converted from two measurements for holes that disagree (Xing 2020, Huberich 2026), and the calculation is 1.3 eV under their mean. The barrier for holes failed its check, mostly through doubtful measurements that it missed by up to 2.8 eV, as from WSe₂ into SnS₂ (Zribi 2019). It was 0.4 to 0.5 eV too small into BN from three dichalcogenides (Ulstrup 2019, Sushko 2020, Magorrian 2022), and 0.4 too large from MoSe₂ into PbI₂ (Xiao 2020). From WS₂ into GaS it is 0.97 eV, against 0.58 for stoichiometric GaS and 0.92 for a sulphur-poor film (Lu 2021). The least change below is a guess from those misses. No binding energy was checked.", "properties": {"barrier for electrons": {"bar": "unchecked", "least_change_taken_as_resolved": "0.6 eV"}}, "failed": {"barrier for holes": "an error in a change of 1.12 eV, against a bar of 0.35 and 1.07 for predicting no change, mostly through three doubtful measurements among nine"}}, "caution": "Some of these results are doubtful; see the notes after them.", "first": {"name": "InSe", "formula": "InSe", "structure_type": "like GaSe, with pairs of bonded cations", "edges_against_the_facing_vacuum_eV": {"r2SCAN": {"valence": -6.247, "conduction": -4.191}, "HSE06": {"valence": -6.51, "conduction": -4.098}, "HSE06_with_spin_orbit_shift": {"valence": -6.481, "conduction": -4.092}}, "edges_in_this_cell's_zone": ["0.26 Å⁻¹ from Γ", "Γ"], "gap_eV": 2.388, "least_direct_gap_eV": 2.426, "vacuum_rise_from_far_to_facing_side_eV": 0.0, "before_relaxing": {"symbols": ["Se", "In", "In", "Se"], "cell": [[4.0348, 0.0, 0.0], [-2.0174, 3.494239, 0.0], [0.0, 0.0, 19.238218]], "positions": [[0.0, 2.329493, 7.0], [0.0, 0.0, 8.199109], [0.0, 0.0, 11.039109], [0.0, 2.329493, 12.238218]]}, "relaxed": {"symbols": ["Se", "In", "In", "Se"], "cell": [[4.011502, 0.0, 0.0], [-2.005751, 3.474063, 0.0], [0.0, 0.0, 19.338105]], "positions": [[-0.0, 2.316042, 7.0], [-0.0, 0.0, 8.276036], [-0.0, 0.0, 11.062069], [-0.0, 2.316042, 12.338105]]}}, "second": {"name": "MoSe2", "formula": "MoSe2", "structure_type": "trigonal prisms, like MoS₂", "edges_against_the_facing_vacuum_eV": {"r2SCAN": {"valence": -5.551, "conduction": -3.987}, "HSE06": {"valence": -5.744, "conduction": -3.84}, "HSE06_with_spin_orbit_shift": {"valence": -5.643, "conduction": -3.849}}, "edges_in_this_cell's_zone": ["K", "K"], "gap_eV": 1.795, "least_direct_gap_eV": 1.795, "vacuum_rise_from_far_to_facing_side_eV": 0.0, "before_relaxing": {"symbols": ["Se", "Mo", "Se"], "cell": [[3.3536, 0.0, 0.0], [-1.6768, 2.904303, 0.0], [0.0, 0.0, 17.349461]], "positions": [[-0.0, 1.936202, 7.0], [0.0, 0.0, 8.674731], [-0.0, 1.936202, 10.349461]]}, "relaxed": {"symbols": ["Se", "Mo", "Se"], "cell": [[3.307754, 0.0, 0.0], [-1.653877, 2.864599, 0.0], [0.0, 0.0, 17.318361]], "positions": [[-0.0, 1.909733, 7.0], [-0.0, 0.0, 8.65918], [-0.0, 1.909733, 10.318361]]}}, "alignment": "type II, with electrons in InSe and holes in MoSe₂, 1.57 eV apart", "barriers_from_first_into_second_eV": {"electron": 0.227, "hole": -0.82}, "stack": {"principal_strains": [[-0.0045, -0.0045], [0.0045, 0.0045]], "spacing_A": 3.521, "rigid_binding_meV_per_A2": 14.18, "rise_of_second_sheet_by_the_dipole_eV": -0.017, "before_relaxing": {"symbols": ["Se", "In", "In", "Se", "Se", "In", "In", "Se", "Se", "In", "In", "Se", "Se", "In", "In", "Se", "Se", "In", "In", "Se", "Se", "In", "In", "Se", "Se", "In", "In", "Se", "Se", "In", "In", "Se", "Se", "In", "In", "Se", "Se", "Mo", "Se", "Se", "Mo", "Se", "Se", "Mo", "Se", "Se", "Mo", "Se", "Se", "Mo", "Se", "Se", "Mo", "Se", "Se", "Mo", "Se", "Se", "Mo", "Se", "Se", "Mo", "Se", "Se", "Mo", "Se", "Se", "Mo", "Se", "Se", "Mo", "Se", "Se", "Mo", "Se"], "cell": [[11.980514, 0.0, 0.0], [-5.990257, 10.37543, 0.0], [0.0, 0.0, 25.932466]], "positions": [[0.0, 2.305651, 7.0], [0.0, 0.0, 8.276036], [0.0, 0.0, 11.062069], [0.0, 2.305651, 12.338105], [-1.996752, 5.764128, 7.0], [-1.996752, 3.458477, 8.276036], [-1.996752, 3.458477, 11.062069], [-1.996752, 5.764128, 12.338105], [-3.993505, 9.222604, 7.0], [-3.993505, 6.916953, 8.276036], [-3.993505, 6.916953, 11.062069], [-3.993505, 9.222604, 12.338105], [3.993505, 2.305651, 7.0], [3.993505, 0.0, 8.276036], [3.993505, 0.0, 11.062069], [3.993505, 2.305651, 12.338105], [1.996752, 5.764128, 7.0], [1.996752, 3.458477, 8.276036], [1.996752, 3.458477, 11.062069], [1.996752, 5.764128, 12.338105], [0.0, 9.222604, 7.0], [0.0, 6.916953, 8.276036], [0.0, 6.916953, 11.062069], [0.0, 9.222604, 12.338105], [7.987009, 2.305651, 7.0], [7.987009, 0.0, 8.276036], [7.987009, 0.0, 11.062069], [7.987009, 2.305651, 12.338105], [5.990257, 5.764128, 7.0], [5.990257, 3.458477, 8.276036], [5.990257, 3.458477, 11.062069], [5.990257, 5.764128, 12.338105], [3.993505, 9.222604, 7.0], [3.993505, 6.916953, 8.276036], [3.993505, 6.916953, 11.062069], [3.993505, 9.222604, 12.338105], [8.604201, 1.234146, 18.932466], [9.986569, 2.56433, 17.273286], [8.604201, 1.234146, 15.614105], [6.300257, 3.628476, 18.932466], [7.682624, 4.95866, 17.273286], [6.300257, 3.628476, 15.614105], [5.378679, 0.436036, 18.932466], [6.761046, 1.76622, 17.273286], [5.378679, 0.436036, 15.614105], [3.996312, 6.022806, 18.932466], [5.378679, 7.35299, 17.273286], [3.996312, 6.022806, 15.614105], [3.074734, 2.830366, 18.932466], [4.457101, 4.16055, 17.273286], [3.074734, 2.830366, 15.614105], [-3.837101, 10.013356, 18.932466], [3.535523, 0.96811, 17.273286], [-3.837101, 10.013356, 15.614105], [1.692367, 8.417136, 18.932466], [3.074734, 9.74732, 17.273286], [1.692367, 8.417136, 15.614105], [0.770789, 5.224696, 18.932466], [2.153156, 6.55488, 17.273286], [0.770789, 5.224696, 15.614105], [-0.150789, 2.032256, 18.932466], [1.231578, 3.36244, 17.273286], [-0.150789, 2.032256, 15.614105], [4.91789, 9.215246, 18.932466], [0.31, 0.17, 17.273286], [4.91789, 9.215246, 15.614105], [-1.533156, 7.619026, 18.932466], [-0.150789, 8.94921, 17.273286], [-1.533156, 7.619026, 15.614105], [9.525779, 4.426586, 18.932466], [-1.072367, 5.75677, 17.273286], [9.525779, 4.426586, 15.614105], [7.221835, 6.820916, 18.932466], [-3.376312, 8.1511, 17.273286], [7.221835, 6.820916, 15.614105]]}, "relaxed": {"symbols": ["Se", "In", "In", "Se", "Se", "In", "In", "Se", "Se", "In", "In", "Se", "Se", "In", "In", "Se", "Se", "In", "In", "Se", "Se", "In", "In", "Se", "Se", "In", "In", "Se", "Se", "In", "In", "Se", "Se", "In", "In", "Se", "Se", "Mo", "Se", "Se", "Mo", "Se", "Se", "Mo", "Se", "Se", "Mo", "Se", "Se", "Mo", "Se", "Se", "Mo", "Se", "Se", "Mo", "Se", "Se", "Mo", "Se", "Se", "Mo", "Se", "Se", "Mo", "Se", "Se", "Mo", "Se", "Se", "Mo", "Se", "Se", "Mo", "Se"], "cell": [[11.980514, 0.0, 0.0], [-5.990257, 10.37543, 0.0], [0.0, 0.0, 26.194638]], "positions": [[0.000226, 2.305617, 7.00329], [-0.000115, -0.000438, 8.286982], [-0.001427, -0.002924, 11.06908], [0.002437, 2.308606, 12.345279], [-1.995736, 5.764488, 7.000859], [-1.998551, 3.460061, 8.286126], [-1.999622, 3.462448, 11.07031], [-1.994073, 5.766573, 12.362938], [-3.993616, 9.222221, 7.002743], [7.987554, 6.91405, 8.286441], [7.98709, 6.913304, 11.070618], [-3.996007, 9.214703, 12.353414], [3.994416, 2.305684, 7.000968], [3.995145, -0.000144, 8.286381], [3.996894, -0.001635, 11.071433], [3.997923, 2.302195, 12.357514], [1.996475, 5.764695, 7.000917], [1.998968, 3.460299, 8.286056], [2.000773, 3.461702, 11.070186], [2.000773, 5.766933, 12.362617], [-4.5e-05, 9.221686, 7.001005], [0.000768, 6.916435, 8.287557], [0.000501, 6.917876, 11.07355], [-0.000943, 9.220281, 12.36608], [7.986114, 2.30609, 7.000822], [7.984438, 0.00088, 8.28654], [7.983363, 0.000391, 11.071616], [7.984712, 2.31002, 12.360035], [5.990234, 5.763271, 7.0], [5.990124, 3.459442, 8.287296], [5.991428, 3.459774, 11.070156], [5.989088, 5.763051, 12.363735], [3.993146, 9.222861, 7.002672], [3.993608, 6.915191, 8.286374], [3.993025, 6.914551, 11.07106], [3.986126, 9.225198, 12.355489], [8.602738, 1.232931, 19.188106], [9.984541, 2.562877, 17.538888], [8.608358, 1.227763, 15.881286], [6.300395, 3.628585, 19.184458], [7.681923, 4.958107, 17.529434], [6.298876, 3.627551, 15.871935], [5.380982, 0.435594, 19.186078], [6.761222, 1.766071, 17.530213], [5.377349, 0.438826, 15.874488], [3.995783, 6.022565, 19.185287], [5.380635, 7.351588, 17.532563], [3.995456, 6.023735, 15.874054], [3.076104, 2.832883, 19.189758], [4.456893, 4.161551, 17.530846], [3.067027, 2.833495, 15.884359], [-3.834029, 10.01347, 19.191797], [3.537191, 0.971569, 17.536951], [-3.835941, 10.021139, 15.8898], [1.690963, 8.417013, 19.184717], [3.07646, 9.744448, 17.534254], [1.694638, 8.415713, 15.872547], [0.769148, 5.226754, 19.187703], [2.152095, 6.554331, 17.53017], [0.764306, 5.221305, 15.880271], [-0.152015, 2.032955, 19.194638], [1.229391, 3.363649, 17.540507], [-0.152251, 2.028425, 15.896601], [4.917826, 9.212653, 19.190763], [0.311633, 0.16942, 17.544416], [4.926315, 9.216238, 15.886428], [-1.532587, 7.619901, 19.185447], [-0.150367, 8.950022, 17.528506], [-1.533487, 7.621165, 15.873325], [-2.457028, 4.428052, 19.187422], [-1.075304, 5.756849, 17.53181], [-2.455517, 4.420349, 15.877993], [7.222, 6.819958, 19.18573], [-3.374872, 8.152439, 17.533478], [7.226156, 6.82418, 15.875327]]}}, "notes_on_the_results": {"warnings": ["One barrier is too near zero for this method to settle the type of alignment."]}, "run_times": ["r²SCAN+rVV10 relaxation of a free sheet in VASP, on 8×8 k-points (4 atoms): 367 s on 16 vCPUs (AMD EPYC).", "r²SCAN and HSE06 bands of a free sheet in VASP, on 12×12 k-points (4 atoms): 353 s on 16 vCPUs (AMD EPYC).", "r²SCAN bands of a free sheet with spin–orbit coupling in VASP, on 24×24 k-points (4 atoms): 667 s on 16 vCPUs (AMD EPYC).", "r²SCAN+rVV10 relaxation of a free sheet in VASP, on 10×10 k-points (3 atoms): 293 s on 16 vCPUs (Intel Xeon).", "r²SCAN and HSE06 bands of a free sheet in VASP, on 18×18 k-points (3 atoms): 258 s on 16 vCPUs (Intel Xeon).", "r²SCAN bands of a free sheet with spin–orbit coupling in VASP, on 36×36 k-points (3 atoms): 449 s on 16 vCPUs (Intel Xeon).", "r²SCAN+rVV10 search for the stack's spacing in VASP, on 2×2 k-points (75 atoms): 1,649 s on 60 vCPUs (AMD EPYC).", "r²SCAN+rVV10 relaxation of the stack in VASP, on 2×2 k-points (75 atoms): 1,815 s on 60 vCPUs (AMD EPYC).", "r²SCAN+rVV10 energy and dipole of the stack in VASP, on 2×2 k-points (75 atoms): 1,575 s on 60 vCPUs (AMD EPYC).", "r²SCAN+rVV10 energy and dipole of the stack's lower sheet in VASP, on 2×2 k-points (36 atoms): 542 s on 60 vCPUs (AMD EPYC).", "r²SCAN+rVV10 energy and dipole of the stack's upper sheet in VASP, on 2×2 k-points (39 atoms): 690 s on 60 vCPUs (Intel Xeon)."]}